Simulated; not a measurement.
{"material": "amorphous Si₀.₇Zr₀.₃O₂ on Si", "family": "amorphous insulators on silicon, germanium and other cubic channels", "design": {"channel": "Si", "host": "Si", "guest": "Zr", "share": 0.3, "nitrogen": 0}, "what": "one periodic stack of amorphous Si₀.₇Zr₀.₃O₂ and Si(001), with two interfaces", "formula": "Zr12O96Si116", "method": "A stack is periodic, with two abrupt interfaces on Si(001), and has no native oxide, interlayer, hydrogen or fixed charge. The insulator has just enough extra anions to take the electrons of the faces' cut bonds. The insulator was melted and quenched between the faces by the learned potential PET-MAD, with every mass set to 25 u, under restraints that keep the channel whole, its back bonds free of anions, the anions apart and the film unpolarised. Then r²SCAN relaxed it for up to about eight steps at one k-point, with the channel's inner planes held, and lined up the two sides by the potentials at their atoms. The insulator's edges are medians over 6 cells of the glass alone, which PET-MAD quenched and r²SCAN relaxed. They are from PBE0 with 1/ε∞ of exact exchange, in one snapshot of PET-MAD's zero-point and 300 K vibrations. The channel's edges are HSE06's at r²SCAN's lattice, with the valence edge raised as spin–orbit coupling raises r²SCAN's. The code is our DFT code, but for the channel's lattice and spin–orbit shift and the glass's ε∞, which are VASP's.", "check_against_measurements": {"summary": "This method failed its check, against internal photoemission from one group on 12 channels and photoemission from seven groups on silicon. Between channels, a change in the insulator's conduction edge over the channel's valence edge was 0.68 eV off (root mean square), where 0.5 was allowed and predicting no change gives 0.70. A change of insulator was 0.69 eV off for electrons, against 0.64, and 0.87 for holes, against 0.92. Without silica, both were about twice as far off as predicting no change. Against internal photoemission, the conduction edges of insulators other than silica lay 0.5 eV too low on silicon, on average, and 0.5 eV too high on germanium. Barriers for holes were 0.7 eV too high on average, and Al₂O₃'s and HfO₂'s on silicon 0.9 to 2.3 eV too high. Nine of the alloy channels weren't compared, SiGe among them. The channel's gap, which the barrier for electrons subtracts, is unchecked, as are the density, the permittivity and the bonds.", "properties": {}}, "caveats": ["The potential feels no long-range field, and it sets where the ions near the interface end up, and so the interface's dipole. Melting eight pairs again in r²SCAN moved their mean barriers by up to 0.7 eV, and the standard errors leave that out.", "A stack has a gap if r²SCAN gives it over 0.3 eV at its one k-point. The others are averaged in, and the mean is unsound if they are the majority.", "By our own rule, a cell is partly crystallised if its cations' strongest Bragg peak is over half a perfect crystal's. Glassy ones have 0.15 to 0.4 of it, and some lie between.", "The hybrid's gaps of these glasses can miss those of real films by about 2 eV either way. Silica's is 9.9 eV against a measured 8.9 (Afanas'ev and Stesmans, 2000)."], "against_photoemission": "This very pair wasn't compared. In the check's SiO₂ on Si, the insulator's conduction edge over the channel's valence edge is 0.11 eV below the median of 3 series of measurements (whose values span 0.2 eV), and the barrier for holes is 1.13 eV above the median of 5 series of measurements (whose values span 0.5 eV). This design may miss by another amount.", "this_stack": {"electron_barrier_ev": 2.172, "hole_barrier_ev": 4.903, "r2scan_gap_at_one_k_point_ev": 1.291}, "mean_of_all_stacks": {"electron_barrier_ev": 2.273, "hole_barrier_ev": 4.801, "percent_with_a_gap": 100.0}, "partly_crystallised": false, "strongest_bragg_peak_of_the_cations": 0.175, "mean_atom_of_the_channel_faces": {"bonds_to_insulator_anions": 2.0, "bonds_to_insulator_cations": 0.0, "bonds_along_the_face": 0.0, "share_with_under_four_bonds": 0.0}, "largest_force_left_ev_angstrom": 0.124, "quench_ps": 13.8, "structure_from_learned_potential": {"lattice_angstrom": [[10.88, 0.0, 0.0], [0.0, 10.88, 0.0], [0.0, 0.0, 33.137]], "sites_fractional": [["Si", 0.0001, 0.9795, 0.4064], ["Si", 0.274, 0.2752, 0.4078], ["Si", 0.0239, 0.5098, 0.4096], ["Si", 0.2336, 0.7178, 0.4091], ["Si", 0.5265, 0.0175, 0.4097], ["Si", 0.7255, 0.2318, 0.4099], ["Si", 0.4769, 0.482, 0.4067], ["Si", 0.7873, 0.7799, 0.4095], ["Si", 0.1279, 0.3727, 0.3673], ["Si", 0.3794, 0.1241, 0.3702], ["Si", 0.1357, 0.8684, 0.3675], ["Si", 0.3767, 0.624, 0.3666], ["Si", 0.6225, 0.3725, 0.3684], ["Si", 0.8799, 0.128, 0.3716], ["Si", 0.6334, 0.8754, 0.3699], ["Si", 0.8755, 0.6197, 0.3712], ["Si", 0.9995, 0.2493, 0.3284], ["Si", 0.2538, 0.0016, 0.3286], ["Si", 0.0002, 0.7463, 0.3285], ["Si", 0.2497, 0.5006, 0.3266], ["Si", 0.4989, 0.2491, 0.3275], ["Si", 0.7542, 0.0038, 0.3287], ["Si", 0.5042, 0.7528, 0.3288], ["Si", 0.7489, 0.5002, 0.3292], ["Si", 0.125, 0.125, 0.2873], ["Si", 0.375, 0.375, 0.2873], ["Si", 0.125, 0.625, 0.2873], ["Si", 0.375, 0.875, 0.2873], ["Si", 0.625, 0.125, 0.2873], ["Si", 0.875, 0.375, 0.2873], ["Si", 0.625, 0.625, 0.2873], ["Si", 0.875, 0.875, 0.2873], ["Si", 0.0, 0.0, 0.2462], ["Si", 0.25, 0.25, 0.2462], ["Si", 0.0, 0.5, 0.2462], ["Si", 0.25, 0.75, 0.2462], ["Si", 0.5, 0.0, 0.2462], ["Si", 0.75, 0.25, 0.2462], ["Si", 0.5, 0.5, 0.2462], ["Si", 0.75, 0.75, 0.2462], ["Si", 0.125, 0.375, 0.2052], ["Si", 0.375, 0.125, 0.2052], ["Si", 0.125, 0.875, 0.2052], ["Si", 0.375, 0.625, 0.2052], ["Si", 0.625, 0.375, 0.2052], ["Si", 0.875, 0.125, 0.2052], ["Si", 0.625, 0.875, 0.2052], ["Si", 0.875, 0.625, 0.2052], ["Si", 0.0, 0.25, 0.1642], ["Si", 0.25, 0.0, 0.1642], ["Si", 0.0, 0.75, 0.1642], ["Si", 0.25, 0.5, 0.1642], ["Si", 0.5, 0.25, 0.1642], ["Si", 0.75, 0.0, 0.1642], ["Si", 0.5, 0.75, 0.1642], ["Si", 0.75, 0.5, 0.1642], ["Si", 0.125, 0.125, 0.1231], ["Si", 0.375, 0.375, 0.1231], ["Si", 0.125, 0.625, 0.1231], ["Si", 0.375, 0.875, 0.1231], ["Si", 0.625, 0.125, 0.1231], ["Si", 0.875, 0.375, 0.1231], ["Si", 0.625, 0.625, 0.1231], ["Si", 0.875, 0.875, 0.1231], ["Si", 0.0004, 0.0001, 0.0812], ["Si", 0.2459, 0.2498, 0.0823], ["Si", 0.9973, 0.5065, 0.0799], ["Si", 0.2487, 0.747, 0.0818], ["Si", 0.4968, 0.0039, 0.081], ["Si", 0.7513, 0.248, 0.0824], ["Si", 0.5011, 0.5058, 0.0828], ["Si", 0.7458, 0.7522, 0.0794], ["Si", 0.1261, 0.3773, 0.041], ["Si", 0.3617, 0.1213, 0.0399], ["Si", 0.117, 0.8642, 0.0406], ["Si", 0.3821, 0.6317, 0.0402], ["Si", 0.6266, 0.3786, 0.0442], ["Si", 0.8788, 0.1292, 0.0398], ["Si", 0.6231, 0.8852, 0.0381], ["Si", 0.8697, 0.6296, 0.0358], ["Si", 0.9862, 0.2725, 0.9985], ["Si", 0.2508, 0.9708, 0.9991], ["Si", 0.9686, 0.7792, 0.993], ["Si", 0.2803, 0.4778, 0.0038], ["Si", 0.4786, 0.2725, 0.0073], ["Si", 0.7682, 0.9944, 0.9973], ["Si", 0.4764, 0.7843, 0.9972], ["Si", 0.7685, 0.4723, 0.9989], ["O", 0.2024, 0.9731, 0.8024], ["O", 0.3622, 0.6665, 0.78], ["O", 0.8031, 0.1095, 0.5584], ["Si", 0.4929, 0.7284, 0.7717], ["Si", 0.5753, 0.1429, 0.6995], ["O", 0.5265, 0.7463, 0.9527], ["O", 0.2327, 0.4998, 0.8168], ["O", 0.3076, 0.9169, 0.7327], ["O", 0.7411, 0.2772, 0.9212], ["O", 0.9344, 0.6589, 0.8505], ["O", 0.209, 0.2266, 0.4489], ["Si", 0.2827, 0.6781, 0.5034], ["O", 0.16, 0.6079, 0.5209], ["O", 0.3752, 0.379, 0.4216], ["Zr", 0.2308, 0.7913, 0.6407], ["Si", 0.0536, 0.0728, 0.6381], ["Zr", 0.0558, 0.7229, 0.8902], ["O", 0.6162, 0.66, 0.5125], ["Zr", 0.1939, 0.5243, 0.5815], ["O", 0.0362, 0.1236, 0.5925], ["O", 0.0716, 0.9095, 0.7378], ["O", 0.4499, 0.4968, 0.7024], ["O", 0.1046, 0.9135, 0.8762], ["O", 0.3214, 0.4292, 0.6135], ["Zr", 0.9694, 0.5105, 0.5124], ["O", 0.254, 0.6941, 0.5929], ["Si", 0.526, 0.5518, 0.495], ["O", 0.463, 0.4544, 0.8223], ["O", 0.3364, 0.2654, 0.8381], ["O", 0.6561, 0.2211, 0.5066], ["Zr", 0.1058, 0.1059, 0.9145], ["O", 0.3867, 0.5703, 0.511], ["O", 0.2737, 0.7235, 0.4565], ["O", 0.3396, 0.8032, 0.5234], ["Zr", 0.9652, 0.2253, 0.5509], ["Si", 0.8783, 0.5234, 0.8406], ["O", 0.7332, 0.9511, 0.8052], ["Zr", 0.4586, 0.7897, 0.8987], ["O", 0.1341, 0.9489, 0.6383], ["O", 0.118, 0.5553, 0.8946], ["O", 0.6097, 0.6414, 0.7711], ["Si", 0.7224, 0.363, 0.494], ["O", 0.868, 0.8887, 0.985], ["O", 0.5066, 0.6465, 0.8671], ["Zr", 0.7304, 0.1224, 0.7816], ["O", 0.8805, 0.3762, 0.9897], ["O", 0.0674, 0.3926, 0.5518], ["Zr", 0.0097, 0.7417, 0.7307], ["O", 0.0407, 0.6815, 0.6728], ["O", 0.3814, 0.3745, 0.99], ["O", 0.6288, 0.1215, 0.4221], ["O", 0.0289, 0.5901, 0.6001], ["O", 0.2723, 0.1406, 0.903], ["O", 0.7117, 0.5002, 0.954], ["O", 0.5583, 0.2182, 0.9708], ["Si", 0.0336, 0.3079, 0.682], ["O", 0.1959, 0.7448, 0.8326], ["O", 0.8931, 0.2636, 0.6882], ["O", 0.5101, 0.851, 0.796], ["Si", 0.1731, 0.2631, 0.7572], ["Si", 0.1515, 0.1152, 0.475], ["O", 0.9777, 0.4152, 0.8356], ["Zr", 0.4504, 0.3834, 0.6552], ["O", 0.1191, 0.6243, 0.4098], ["Si", 0.6753, 0.1142, 0.537], ["O", 0.8768, 0.672, 0.5197], ["O", 0.7274, 0.5126, 0.7174], ["O", 0.3018, 0.3351, 0.7658], ["Si", 0.2277, 0.6363, 0.7986], ["O", 0.5542, 0.1352, 0.8996], ["Si", 0.5985, 0.9384, 0.8246], ["O", 0.8936, 0.882, 0.4197], ["O", 0.7995, 0.5259, 0.7982], ["O", 0.2644, 0.0572, 0.5007], ["O", 0.6961, 0.1303, 0.6702], ["O", 0.5647, 0.0192, 0.5392], ["O", 0.3467, 0.9273, 0.8633], ["O", 0.3831, 0.8893, 0.6567], ["Si", 0.4595, 0.6391, 0.6887], ["O", 0.8471, 0.2257, 0.8109], ["O", 0.8316, 0.0725, 0.734], ["O", 0.7971, 0.4862, 0.8796], ["Si", 0.3335, 0.3868, 0.8108], ["Zr", 0.4113, 0.1222, 0.8644], ["Si", 0.25, 0.5679, 0.9157], ["Si", 0.1912, 0.9845, 0.7536], ["O", 0.5864, 0.8902, 0.8703], ["O", 0.8415, 0.3594, 0.5269], ["O", 0.0864, 0.018, 0.4448], ["O", 0.6143, 0.2032, 0.7418], ["O", 0.5243, 0.5596, 0.4458], ["O", 0.5442, 0.0781, 0.818], ["O", 0.6274, 0.425, 0.646], ["Si", 0.4226, 0.9057, 0.7026], ["O", 0.1236, 0.6499, 0.7641], ["O", 0.7662, 0.3063, 0.4496], ["O", 0.7418, 0.7411, 0.454], ["O", 0.088, 0.2465, 0.7959], ["O", 0.4788, 0.764, 0.721], ["O", 0.1981, 0.1254, 0.74], ["Si", 0.6964, 0.5371, 0.6695], ["O", 0.8271, 0.575, 0.6485], ["O", 0.8413, 0.7031, 0.7458], ["O", 0.9213, 0.0418, 0.6591], ["O", 0.7796, 0.5106, 0.4793], ["Si", 0.9758, 0.5702, 0.6449], ["Si", 0.8348, 0.1243, 0.6887], ["Si", 0.7543, 0.6533, 0.4929], ["O", 0.5926, 0.6499, 0.6656], ["O", 0.5293, 0.0022, 0.7096], ["Si", 0.4771, 0.5016, 0.8688], ["O", 0.5754, 0.4202, 0.8926], ["O", 0.1042, 0.3432, 0.7229], ["O", 0.1645, 0.9971, 0.9612], ["Si", 0.6463, 0.1695, 0.9354], ["O", 0.0383, 0.2195, 0.9568], ["O", 0.0124, 0.4695, 0.4566], ["Si", 0.7108, 0.4212, 0.9121], ["Zr", 0.4127, 0.9579, 0.5067], ["O", 0.2807, 0.7148, 0.9097], ["O", 0.5856, 0.4216, 0.5066], ["O", 0.0419, 0.1639, 0.503], ["Si", 0.7462, 0.5938, 0.7586], ["O", 0.0063, 0.7406, 0.9474], ["O", 0.4678, 0.2148, 0.6747], ["O", 0.0308, 0.4345, 0.6559], ["O", 0.3673, 0.8833, 0.9847], ["O", 0.2293, 0.5373, 0.9626], ["Si", 0.9798, 0.2669, 0.8293], ["O", 0.0161, 0.1872, 0.8683], ["O", 0.3521, 0.4819, 0.8949], ["Si", 0.2141, 0.8941, 0.8434], ["O", 0.3241, 0.665, 0.6725], ["O", 0.4714, 0.9582, 0.4514], ["O", 0.1094, 0.1962, 0.6607], ["O", 0.7237, 0.0548, 0.9542]]}, "structure_after_r2scan": {"lattice_angstrom": [[10.88, 0.0, 0.0], [0.0, 10.88, 0.0], [0.0, 0.0, 33.137]], "sites_fractional": [["Si", 0.9981, 0.9797, 0.4074], ["Si", 0.2768, 0.2747, 0.4078], ["Si", 0.0258, 0.5108, 0.4091], ["Si", 0.2324, 0.719, 0.4097], ["Si", 0.5282, 0.0162, 0.4084], ["Si", 0.724, 0.2294, 0.4095], ["Si", 0.477, 0.4801, 0.4061], ["Si", 0.7878, 0.7808, 0.4096], ["Si", 0.1302, 0.373, 0.3677], ["Si", 0.3797, 0.1232, 0.3702], ["Si", 0.1347, 0.8696, 0.3686], ["Si", 0.3757, 0.6242, 0.3673], ["Si", 0.6233, 0.3717, 0.3684], ["Si", 0.8803, 0.1281, 0.3721], ["Si", 0.635, 0.8744, 0.3694], ["Si", 0.8762, 0.6199, 0.3718], ["Si", 0.0001, 0.2499, 0.3286], ["Si", 0.2529, 0.0009, 0.3285], ["Si", 0.0008, 0.7464, 0.3287], ["Si", 0.25, 0.501, 0.3266], ["Si", 0.4989, 0.2489, 0.3273], ["Si", 0.7552, 0.0042, 0.3284], ["Si", 0.5036, 0.7523, 0.3287], ["Si", 0.7496, 0.5004, 0.3291], ["Si", 0.125, 0.125, 0.2873], ["Si", 0.375, 0.375, 0.2873], ["Si", 0.125, 0.625, 0.2873], ["Si", 0.375, 0.875, 0.2873], ["Si", 0.625, 0.125, 0.2873], ["Si", 0.875, 0.375, 0.2873], ["Si", 0.625, 0.625, 0.2873], ["Si", 0.875, 0.875, 0.2873], ["Si", 0.0, 0.0, 0.2462], ["Si", 0.25, 0.25, 0.2462], ["Si", 0.0, 0.5, 0.2462], ["Si", 0.25, 0.75, 0.2462], ["Si", 0.5, 0.0, 0.2462], ["Si", 0.75, 0.25, 0.2462], ["Si", 0.5, 0.5, 0.2462], ["Si", 0.75, 0.75, 0.2462], ["Si", 0.125, 0.375, 0.2052], ["Si", 0.375, 0.125, 0.2052], ["Si", 0.125, 0.875, 0.2052], ["Si", 0.375, 0.625, 0.2052], ["Si", 0.625, 0.375, 0.2052], ["Si", 0.875, 0.125, 0.2052], ["Si", 0.625, 0.875, 0.2052], ["Si", 0.875, 0.625, 0.2052], ["Si", 0.0, 0.25, 0.1642], ["Si", 0.25, 0.0, 0.1642], ["Si", 0.0, 0.75, 0.1642], ["Si", 0.25, 0.5, 0.1642], ["Si", 0.5, 0.25, 0.1642], ["Si", 0.75, 0.0, 0.1642], ["Si", 0.5, 0.75, 0.1642], ["Si", 0.75, 0.5, 0.1642], ["Si", 0.125, 0.125, 0.1231], ["Si", 0.375, 0.375, 0.1231], ["Si", 0.125, 0.625, 0.1231], ["Si", 0.375, 0.875, 0.1231], ["Si", 0.625, 0.125, 0.1231], ["Si", 0.875, 0.375, 0.1231], ["Si", 0.625, 0.625, 0.1231], ["Si", 0.875, 0.875, 0.1231], ["Si", 0.0009, 0.9989, 0.0818], ["Si", 0.2462, 0.2491, 0.0829], ["Si", 0.9964, 0.5063, 0.0807], ["Si", 0.2487, 0.7463, 0.0824], ["Si", 0.4966, 0.0035, 0.0816], ["Si", 0.751, 0.2478, 0.0833], ["Si", 0.5008, 0.5056, 0.0834], ["Si", 0.7465, 0.7509, 0.0803], ["Si", 0.1247, 0.3771, 0.0425], ["Si", 0.3611, 0.1196, 0.0406], ["Si", 0.117, 0.8622, 0.0415], ["Si", 0.38, 0.6295, 0.0408], ["Si", 0.625, 0.3766, 0.0454], ["Si", 0.8769, 0.1274, 0.0413], ["Si", 0.6227, 0.8825, 0.0396], ["Si", 0.8666, 0.6262, 0.0364], ["Si", 0.9839, 0.2716, 0.0016], ["Si", 0.2532, 0.9677, 0.0011], ["Si", 0.9671, 0.7759, 0.9959], ["Si", 0.2782, 0.4752, 0.0052], ["Si", 0.4771, 0.2712, 0.0093], ["Si", 0.7678, 0.9907, 0.9999], ["Si", 0.4767, 0.7807, 0.9996], ["Si", 0.7648, 0.4673, 0.0], ["O", 0.1947, 0.9726, 0.8072], ["O", 0.3487, 0.6659, 0.7815], ["O", 0.8105, 0.1014, 0.5531], ["Si", 0.4777, 0.731, 0.7733], ["Si", 0.546, 0.1543, 0.7053], ["O", 0.5282, 0.7402, 0.9551], ["O", 0.222, 0.4983, 0.8193], ["O", 0.2772, 0.9067, 0.7353], ["O", 0.7332, 0.2678, 0.9209], ["O", 0.9231, 0.6524, 0.8518], ["O", 0.2122, 0.2248, 0.4489], ["Si", 0.2832, 0.6797, 0.503], ["O", 0.1594, 0.6136, 0.5215], ["O", 0.3766, 0.3786, 0.423], ["Zr", 0.2048, 0.804, 0.6446], ["Si", 0.0288, 0.0878, 0.6426], ["Zr", 0.0426, 0.7183, 0.8923], ["O", 0.6133, 0.6585, 0.5126], ["Zr", 0.1787, 0.5371, 0.5818], ["O", 0.028, 0.141, 0.5972], ["O", 0.0441, 0.915, 0.747], ["O", 0.432, 0.5081, 0.704], ["O", 0.0978, 0.9089, 0.8799], ["O", 0.3072, 0.4461, 0.6148], ["Zr", 0.9614, 0.5083, 0.5098], ["O", 0.2235, 0.7119, 0.5962], ["Si", 0.5242, 0.5505, 0.4941], ["O", 0.4525, 0.4527, 0.823], ["O", 0.3311, 0.2622, 0.8389], ["O", 0.6516, 0.22, 0.5074], ["Zr", 0.0972, 0.1008, 0.9184], ["O", 0.3842, 0.5686, 0.5094], ["O", 0.2778, 0.7348, 0.4571], ["O", 0.3423, 0.7981, 0.5262], ["Zr", 0.9647, 0.2286, 0.5508], ["Si", 0.8647, 0.5175, 0.8423], ["O", 0.721, 0.9461, 0.8049], ["Zr", 0.4571, 0.7834, 0.9021], ["O", 0.108, 0.9633, 0.6461], ["O", 0.1105, 0.5544, 0.8962], ["O", 0.5946, 0.6446, 0.7727], ["Si", 0.7176, 0.36, 0.4936], ["O", 0.8701, 0.8882, 0.9868], ["O", 0.5036, 0.6387, 0.8703], ["Zr", 0.7139, 0.1213, 0.7845], ["O", 0.878, 0.3732, 0.9904], ["O", 0.0588, 0.4025, 0.5526], ["Zr", 0.9933, 0.7462, 0.7357], ["O", 0.0259, 0.6972, 0.6764], ["O", 0.3803, 0.3727, 0.9913], ["O", 0.628, 0.12, 0.4235], ["O", 0.0164, 0.5817, 0.6066], ["O", 0.2616, 0.1425, 0.9041], ["O", 0.7021, 0.4893, 0.9554], ["O", 0.5567, 0.2171, 0.9725], ["Si", 0.0001, 0.3162, 0.6908], ["O", 0.1885, 0.7423, 0.8357], ["O", 0.8576, 0.274, 0.6919], ["O", 0.4936, 0.8525, 0.7983], ["Si", 0.1529, 0.2576, 0.7632], ["Si", 0.1562, 0.1136, 0.4751], ["O", 0.9635, 0.4085, 0.8375], ["Zr", 0.4334, 0.3951, 0.6568], ["O", 0.1188, 0.6256, 0.4164], ["Si", 0.6807, 0.1042, 0.533], ["O", 0.8736, 0.6713, 0.5191], ["O", 0.7102, 0.5152, 0.7196], ["O", 0.281, 0.3344, 0.7679], ["Si", 0.216, 0.6347, 0.8011], ["O", 0.5442, 0.1193, 0.9037], ["Si", 0.5893, 0.9332, 0.8266], ["O", 0.8925, 0.8825, 0.4221], ["O", 0.783, 0.5214, 0.8003], ["O", 0.2694, 0.0489, 0.4991], ["O", 0.6624, 0.1357, 0.6746], ["O", 0.5718, 0.0081, 0.5357], ["O", 0.3413, 0.9237, 0.867], ["O", 0.3597, 0.9024, 0.66], ["Si", 0.442, 0.65, 0.6901], ["O", 0.836, 0.2173, 0.8141], ["O", 0.8079, 0.0748, 0.735], ["O", 0.7828, 0.4817, 0.881], ["Si", 0.3224, 0.3848, 0.8125], ["Zr", 0.4021, 0.1201, 0.8676], ["Si", 0.2436, 0.5638, 0.9172], ["Si", 0.171, 0.9834, 0.7589], ["O", 0.5845, 0.8798, 0.8715], ["O", 0.8383, 0.3566, 0.526], ["O", 0.0792, 0.0201, 0.4469], ["O", 0.5938, 0.2109, 0.7472], ["O", 0.5264, 0.5583, 0.4452], ["O", 0.5374, 0.0744, 0.8217], ["O", 0.6115, 0.4341, 0.6485], ["Si", 0.396, 0.9129, 0.7062], ["O", 0.1088, 0.651, 0.7677], ["O", 0.7633, 0.3039, 0.4497], ["O", 0.7367, 0.7427, 0.454], ["O", 0.0823, 0.232, 0.8045], ["O", 0.4615, 0.7727, 0.7231], ["O", 0.1826, 0.1229, 0.7442], ["Si", 0.6803, 0.5458, 0.6721], ["O", 0.8107, 0.5898, 0.6524], ["O", 0.8264, 0.7019, 0.7496], ["O", 0.8898, 0.0581, 0.6588], ["O", 0.776, 0.51, 0.4791], ["Si", 0.9601, 0.5797, 0.651], ["Si", 0.8038, 0.1328, 0.6905], ["Si", 0.7503, 0.6537, 0.4923], ["O", 0.5771, 0.6591, 0.6684], ["O", 0.4925, 0.0168, 0.7167], ["Si", 0.4685, 0.4952, 0.8702], ["O", 0.5639, 0.4079, 0.8934], ["O", 0.0631, 0.335, 0.7341], ["O", 0.168, 0.994, 0.9626], ["Si", 0.6406, 0.1612, 0.9376], ["O", 0.0391, 0.2161, 0.9604], ["O", 0.0079, 0.4608, 0.4554], ["Si", 0.6994, 0.4117, 0.9134], ["Zr", 0.4163, 0.9483, 0.5046], ["O", 0.2813, 0.7087, 0.9116], ["O", 0.5828, 0.4208, 0.5069], ["O", 0.0584, 0.1678, 0.5068], ["Si", 0.7301, 0.5926, 0.7614], ["O", 0.0028, 0.7345, 0.9498], ["O", 0.4415, 0.2311, 0.6808], ["O", 0.0046, 0.4515, 0.6709], ["O", 0.3697, 0.8812, 0.9859], ["O", 0.2231, 0.5303, 0.9637], ["Si", 0.9662, 0.2589, 0.8344], ["O", 0.9947, 0.1823, 0.8745], ["O", 0.3418, 0.4753, 0.8953], ["Si", 0.2084, 0.8904, 0.8476], ["O", 0.3073, 0.6768, 0.6737], ["O", 0.4732, 0.9506, 0.4494], ["O", 0.0777, 0.2087, 0.6681], ["O", 0.7197, 0.0487, 0.9567]]}, "definitions": "The barrier for holes is the channel's valence edge less the insulator's, and that for electrons is the insulator's conduction edge less the channel's. By our own rule, the glass's valence edge passes over one filled level for every 20 anions, which in oxides usually puts it 0.2 to 0.7 eV under the highest, and with nitrogen can put it further. Its conduction edge passes over up to as many empty levels that are spread over fewer than ten atoms.", "run_times": ["r²SCAN and HSE06 on the channel's crystal in our DFT code (8 atoms): 26 s on 16 vCPUs (Intel Xeon).", "melt, quench and vibrations of the glass with PET-MAD, 6 runs (111 atoms): 1,100 to 2,789 s each on 4 vCPUs (AMD EPYC, Intel Xeon).", "r²SCAN relaxation of the glass in our DFT code, 6 runs (111 atoms): 137 to 367 s each on 16 vCPUs (AMD EPYC, Intel Xeon).", "levels of the glass in our DFT code, once with HSE06 and twice with dielectric-dependent PBE0, 6 runs (111 atoms): 236 to 490 s each on 16 vCPUs (AMD EPYC, Intel Xeon).", "melt and quench of the insulator on the channel with PET-MAD, 10 runs (224 atoms): 1,197 to 2,901 s each on 16 vCPUs (AMD EPYC, Intel Xeon).", "r²SCAN relaxation of the stack in our DFT code, 10 runs (224 atoms): 91 to 194 s each on 16 vCPUs (AMD EPYC, Intel Xeon)."]}